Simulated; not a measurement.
{"formula": "P2I2O9", "space_group": "Cc", "property": "electric field gradients and quadrupole couplings", "method": {"name": "r²SCAN", "program": "dft", "known_error": "In our tests on 74 crystals, 83 quadrupole couplings of various elements lay typically 10% from the measured ones, and within 25% four times in five, though small ones can be far off."}, "notes": ["The gradients are for atoms at rest. Vzz is the tensor's principal value of largest size. A coupling is the size of eQVzz/h, for the isotope's tabulated quadrupole moment Q (Stone, IAEA, INDC(NDS)-0833, 2021). A site's number counts its element's sites in the structure's order.", "Spin–orbit coupling is left out, which can move the gradients at and beside I. In our tests it moved some heavy elements' by next to nothing, and Bi's in Bi₂Se₃ by over half.", "The remaining notes are on the crystal's structure and ground state.", "The gap in r²SCAN is typically 20 to 30% too narrow, by our tests."], "caution": "Some of these results are doubtful; see the notes after them.", "values": {"sites": {"P1": {"Vzz_1e21_V_per_m2": -1.33, "asymmetry": 0.39}, "P2": {"Vzz_1e21_V_per_m2": 1.32, "asymmetry": 0.43}, "I1": {"Vzz_1e21_V_per_m2": -229, "asymmetry": 0.07, "Vzz_axis": "at 87° to its shortest bond (to O)", "isotope": "127I", "quadrupole_coupling_size_MHz": 3805, "highest_NQR_line_MHz": 1140}, "I2": {"Vzz_1e21_V_per_m2": -87.0, "asymmetry": 0.14, "Vzz_axis": "towards a neighbouring O", "isotope": "127I", "quadrupole_coupling_size_MHz": 1447, "highest_NQR_line_MHz": 432}, "O1": {"Vzz_1e21_V_per_m2": 12.8, "asymmetry": 0.43, "isotope": "17O", "quadrupole_coupling_size_MHz": 7.95, "highest_NQR_line_MHz": 2.31}, "O2": {"Vzz_1e21_V_per_m2": 11.2, "asymmetry": 0.6, "isotope": "17O", "quadrupole_coupling_size_MHz": 6.91, "highest_NQR_line_MHz": 1.95}, "O3": {"Vzz_1e21_V_per_m2": 10.7, "asymmetry": 0.45, "isotope": "17O", "quadrupole_coupling_size_MHz": 6.62, "highest_NQR_line_MHz": 1.92}, "O4": {"Vzz_1e21_V_per_m2": 12.5, "asymmetry": 0.15, "isotope": "17O", "quadrupole_coupling_size_MHz": 7.73, "highest_NQR_line_MHz": 2.31}, "O5": {"Vzz_1e21_V_per_m2": 11.6, "asymmetry": 0.77, "isotope": "17O", "quadrupole_coupling_size_MHz": 7.21, "highest_NQR_line_MHz": 1.98}, "O6": {"Vzz_1e21_V_per_m2": 10.2, "asymmetry": 0.87, "isotope": "17O", "quadrupole_coupling_size_MHz": 6.32, "highest_NQR_line_MHz": 1.71}, "O7": {"Vzz_1e21_V_per_m2": 12.4, "asymmetry": 0.31, "isotope": "17O", "quadrupole_coupling_size_MHz": 7.65, "highest_NQR_line_MHz": 2.25}, "O8": {"Vzz_1e21_V_per_m2": 17.3, "asymmetry": 0.08, "isotope": "17O", "quadrupole_coupling_size_MHz": 10.7, "highest_NQR_line_MHz": 3.21}, "O9": {"Vzz_1e21_V_per_m2": 12.2, "asymmetry": 0.46, "isotope": "17O", "quadrupole_coupling_size_MHz": 7.54, "highest_NQR_line_MHz": 2.18}}}, "structure": {"cell": {"a": 5.241, "b": 14.915, "c": 10.227, "beta": 91.85}, "sites": [["P", "4a", 0, 0.1355, 0], ["P", "4a", 0.0337, 0.1444, 0.5662], ["I", "4a", 0.0197, 0.4934, 0.042], ["I", "4a", 0.2601, 0.218, 0.2811], ["O", "4a", 0.0107, 0.1588, 0.1476], ["O", "4a", 0.0158, 0.153, 0.4168], ["O", "4a", 0.0309, 0.2207, 0.9165], ["O", "4a", 0.1996, 0.0654, 0.9637], ["O", "4a", 0.2301, 0.4, 0.4646], ["O", "4a", 0.304, 0.1201, 0.6167], ["O", "4a", 0.3471, 0.4275, 0.1159], ["O", "4a", 0.4577, 0.1249, 0.2861], ["O", "4a", 0.4661, 0.2632, 0.1257]], "relaxed_in": "r²SCAN", "starting_structure": "a guess, made by putting other elements into another crystal's structure, and relaxing or resizing it with learned potentials"}, "ground_state": {"method": "r²SCAN", "program": "dft", "energy_above_hull_meV_per_atom": 0, "magnetic_order": "none"}, "notes_on_the_results": {"notes": ["By Löwdin's projections, I1's p orbital along the axis of Vzz holds 1.97 electrons, and the two across it 0.73 each on average; I2's p orbital along the axis of Vzz holds 1.05 electrons, and the two across it 0.84 each on average. These counts move charge from anions to cations, so they compare only between sites with like neighbours, and to about 0.03 electron. In our tests such counts followed large changes of a gradient, but not always those of about 10%.", "Where the asymmetry is near 1, Vzz's sign and axis say little."]}, "run_times": {"this_property": ["r²SCAN single point with electric field gradients (26 atoms, 96 k-points): 34 s on 16 vCPUs (Intel Xeon).", "r²SCAN single point (26 atoms, 96 k-points): 26 s on 16 vCPUs (Intel Xeon).", "Together these used 16 vCPU-minutes."]}}